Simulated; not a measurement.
{"formula": "Ti2CrB6", "space_group": "P6/mmm", "property": "magnetic moments under pressure", "method": {"name": "r²SCAN, from cells of slightly less and more volume with the shape and atoms relaxed, at 0 K", "program": "dft", "known_error": "In our tests of r²SCAN on three strongly magnetic metals, the net moment's fall with pressure was within 12% of the measured one in two of them, but three times too small in YFe₂, and in 29 crystals whose d ln m/d ln V was 1 or more, another meta-GGA found no magnetic order in half, and typically differed by a factor of two in the rest."}, "notes": ["The remaining notes are on the crystal's structure and ground state.", "r²SCAN puts the magnetic metals Cr, Fe and Co too low in energy beside many of their compounds, so one that has been made can seem unstable, most of all where that element is among its competing phases.", "r²SCAN can give a metal moments that are too large, or that the real one lacks, and can choose the wrong order."], "structure": {"cell": {"a": 5.202, "c": 3.181}, "sites": [["Ti", "2c", "1/3", "2/3", 0], ["Cr", "1a", 0, 0, 0], ["B", "6k", 0.3316, 0, 0.5]], "relaxed_in": "r²SCAN", "starting_structure": "a calculated one from the Alexandria database"}, "values": {"log_moment_slope_with_log_volume": 1.89, "hydrostatic_bulk_modulus_GPa": 244}, "ground_state": {"method": "r²SCAN", "program": "dft", "energy_above_hull_meV_per_atom": 12, "magnetic_order": "ferromagnetic"}, "notes_on_the_results": {"notes": ["With 2% less and more volume (steps of 0.02 in ln V), and the shape and atoms relaxed, in the same magnetic order, the pressure changes by +5.06 and −4.68 GPa, which is a bulk modulus of 244 GPa. Each 1% of volume changes a by 0.28% and c by 0.44%.", "The integral of the spin density's size, which is 0.29 μB per atom, changes by −3.81% when squeezed and by +3.76% when stretched, so d ln m/d ln V is 1.89. The net moment changes by −0.055 and +0.053 μB per formula unit."]}, "run_times": {"this_property": ["r²SCAN relaxation in a fixed cell, 5 runs (9 atoms, 1,600 k-points, spin-polarised): from 7 s (1 step) to 15 s (3 steps) on 16 vCPUs (AMD EPYC), summing to 51 s."]}}